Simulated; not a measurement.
{"title": "Selective deposition: the packing of a layer of APTES [(3-aminopropyl)triethoxysilane] on amorphous Al₂O₃ with 7.2 OH per nm²", "series": [{"series": "Selective deposition: a layer of APTES [(3-aminopropyl)triethoxysilane] on each surface", "what_changes": "the surface"}, {"series": "Selective deposition: a layer of each inhibitor on amorphous Al₂O₃ with 7.2 OH per nm²", "what_changes": "the inhibitor"}], "layer": "a layer of SiC₇H₁₈NO₂ from APTES, held by Si–O and N–Al bonds, in place of some of the face's H", "equation": "APTES + H* → SiC₇H₁₈NO₂* + C₂H₆O", "notation": "A star marks what is bound to the surface.", "method": {"slab": "The slab was cut from a glass that the learned potential PET-MAD-S 1.6 quenched from the melt, and that r²SCAN+rVV10 relaxed to zero stress. Its lower part is held, and carries three split water molecules. That potential placed the water, and annealed the slab, and r²SCAN+rVV10 then chose among several forms. For this record DFT relaxed all but the 52 held atoms of the slab's 111 (Al₃₆H₁₄O₆₁), in a periodic cell of 10.36 by 10.70 Å at 90° (1.11 nm²) that is 32.5 Å high.", "dft": "Plane-wave PAW DFT, with a cutoff of 540 eV (around which the plane waves fade out), the Γ point alone, Gaussian smearing of 0.01 eV and a dipole correction. Each gas is one molecule in a box, at the same cutoff. Structures were converged on r²SCAN+rVV10's own forces, nearly always to 0.04 eV/Å, and to 0.1 unless a doubt says otherwise, by our optimiser, in which a learned potential only chooses the next point. Each energy is then a single point with a search for lower electronic states, magnetic ones included. The values in HSE06-D3(BJ), optB88-vdW, rev-vdW-DF2 and ωB97M-V are such single points on r²SCAN+rVV10's structures, and not those methods' own minima or saddles.", "form": "Its form is the product of a first reaction on the clean face: exchange of its OEt with the face's O–H. Our rule on r²SCAN+rVV10's rates picked it as the likeliest to last, of the forms that were calculated.", "search": "Molecules were added one at a time, from 189 starts in all, which the potential PET-MAD (PET-MAD-S 1.6, learned from r²SCAN without spin), with D3(BJ) added, relaxed and ranked. In that search each took the lowest site that was left, and the earlier ones kept theirs, though DFT may have preferred other sites at each coverage. The best were also annealed from 450 K with a second learned potential. At each listed coverage DFT took a few steps from the best few of each search, and relaxed the lowest. A lower packing may exist."}, "known_errors": ["This method's transition states missed our check against measurements: r²SCAN+rVV10 put 18 of 19, mostly of small molecules on silicon and metals, lower against the gas than experiments do, and was off by 0.38 eV on average (76% of their mean size, or 3.7 decades in a rate at 250 °C), and rev-vdW-DF2 by 0.30 eV (59%). A second check judged r²SCAN+rVV10's mean errors by pass marks that we fixed beforehand. Its measurements are mostly of small molecules, and its desorptions mostly of weakly bound ones, near 200 K. The 55 free-energy barriers to desorption from metals were 22% off, mostly too high, which passes, but is no better than guessing one value for all (rev-vdW-DF2 was 30% off, mostly too low, and misses). Without Au and Ag r²SCAN+rVV10's error is 32%, which would miss. The 31 on bare oxides and graphite were 18% off, which passes (rev-vdW-DF2 was 29% off, and misses). The 20 prefactors of desorption were 1.5 decades off, mostly too high, which only just passes, but is no better than guessing one value for all. The 16 free-energy barriers to a first reaction on metals were 26% off, mostly too low, which misses (rev-vdW-DF2 was 26% off, mostly too low, and misses). The 14 free-energy barriers to a layer's decomposition on metals were 51% off, mostly too high, which misses, and is no better than guessing one value for all (rev-vdW-DF2 was 50% off, and misses). The worst was four times too high, in a perfect layer that left its fragments no free site, and 3 more layers gave no value. The 10 chances that a precursor reacts at a collision were 4.2 decades off, too high in 8, which misses, and is no better than guessing one value for all (rev-vdW-DF2 was 4.0 decades off, too high in 8, and misses). About half of those references are our estimates from the dose that saturates a face, whereas the calculation is for its best site. The 12 chances that H₂ or CH₄ reacts at a collision with a metal were 1.6 decades off, too high in 12, which passes (rev-vdW-DF2 was 1.0 decades off, too high in 10, and passes). The 43 full layers' densities were 27% off, which misses. On metals the outcome was right for 42 of 43 molecules that react on heating, and 18 of 27 that leave whole, which misses. Another 5 of its slowest cases hadn't ended. No rate was checked for a precursor of Mo, Ru or Hf, on a native oxide, or for any precursor on a layer.", "Of 30 random early layers that were searched again, twice as hard and from another seed, 28 (nine on conductors) were compared in r²SCAN+rVV10, as the other two had since been given another form. The full layer's count changed in 10 (36%), by one molecule in seven and by two in three, so its density is rough. At the same coverage the mean energy of adding moved by 0.05 eV on average (4% of its mean size), either way. The first molecule's moved by over 0.1 eV in five, and by 0.69 eV (32%) at most.", "This is one patch of 1.1 nm² of one glass, whose sites differ from each other and from other patches'.", "Every molecule takes one form, that of the first on the clean face, and counts only if it lies about as close to the face as that. Later reactions, such as further bonds to the face or cross-links, are left out, as are the barriers to adding each molecule. The cell holds a whole number of molecules, so the density comes in steps of 0.90 per nm². A real layer has disorder and gaps that so small a cell can't show.", "Energies are electronic ones, extrapolated to no smearing, with no zero-point, thermal or entropy terms and no spin–orbit coupling. They hold for this slab and coverage, and the slab's size wasn't varied for this case.", "These are calculated steps on ideal slabs, and no forecast of whether or where a film grows, even where the methods agree. A rule that we built on such steps called 22 of 50 published cases of selective deposition rightly (44%), where always saying “no selectivity” gets 25.", "The Al₂O₃ slab isn't in its lowest form. The values here count from the slab as it was prepared, unless they say otherwise."], "doubts": ["Some of these results are doubtful; see the notes after them."], "coverages": {"about": "An energy of adding is the equation's, for each molecule that was added since the row before, and is negative where that is favourable. Heights are those of each molecule's top atom above the clean face's four highest heavy atoms. The hidden share and the widest opening (a circle's diameter) are of the molecules' van der Waals spheres, seen from straight above. The spacing is the mean distance to the nearest molecule's foot. Charges are Bader's, for each molecule's largest fragment. All but the energies are r²SCAN+rVV10's.", "in_order": [{"molecules": 0, "per_nm2": 0.0, "protons_on_the_face": {"O–H": 8}, "dipole_e_Å": -0.24, "levels_from_the_vacuum_eV": {"highest_filled": -6.72, "lowest_empty": -2.13}}, {"molecules": 1, "per_nm2": 0.9, "is": "the full layer", "energy_of_adding_eV": {"r²SCAN+rVV10": -2.16, "rev-vdW-DF2": -2.0, "optB88-vdW": -2.28, "HSE06-D3(BJ)": -2.26, "ωB97M-V": -2.23}, "bonds_to_the_face": {"N–Al": {"for_each_molecule": 1.0, "mean_Å": 2.04}, "Si–O": {"for_each_molecule": 1.0, "mean_Å": 1.59}}, "hydrogen_bonds": {"the face's O–H to its O": {"for_each_molecule": 1.0, "mean_Å": 1.75}}, "heights_Å": [3.6], "spacing_Å": 10.4, "hidden_share": 0.58, "widest_opening_Å": 5.1, "charge_e": 0.85, "protons_on_the_face": {"O–H": 7}, "dipole_e_Å": 0.13, "levels_from_the_vacuum_eV": {"highest_filled": -6.21, "lowest_empty": -1.54}}, {"molecules": 2, "per_nm2": 1.8, "is": "one more than the full layer", "bonds_to_the_face": {"N–Al": {"for_each_molecule": 1.0, "mean_Å": 2.12}, "Si–O": {"for_each_molecule": 1.0, "mean_Å": 1.59}}, "hydrogen_bonds": {"its N–H to the face's O": {"for_each_molecule": 0.5, "mean_Å": 2.22}}, "heights_Å": [3.9, 6.1], "spacing_Å": 5.1, "hidden_share": 0.94, "widest_opening_Å": 1.3, "charge_e": 0.82, "protons_on_the_face": {"O–H": 6}, "dipole_e_Å": 0.34, "levels_from_the_vacuum_eV": {"highest_filled": -5.71, "lowest_empty": -1.17}}]}, "full_layer": {"criterion": "By our own criterion the layer is full once further molecules would each gain over 0.9 eV less than the first, on average. That includes 0.1 eV, as its first molecule lies deeper than in the separate calculation on the clean face. The rest is, roughly and within bounds of our own, how much more weakly a molecule could bind and still be taken up and stay at 200 °C.", "molecules": 1, "per_nm2": 0.9, "count_by_each_method_among_the_listed_coverages": {"r²SCAN+rVV10": 1, "rev-vdW-DF2": 1, "optB88-vdW": 1, "HSE06-D3(BJ)": 1, "ωB97M-V": 2}}, "values": [{"quantity": "the energy of adding the first molecule", "eV": {"r²SCAN+rVV10": -2.16, "rev-vdW-DF2": -2.0, "optB88-vdW": -2.28, "HSE06-D3(BJ)": -2.26, "ωB97M-V": -2.23}, "agreement": "The slab's 5 methods with dispersion agree on the sign, and span 0.28 eV, or 13% of r²SCAN+rVV10's value."}], "structure": {"about": "The full layer as r²SCAN+rVV10 relaxed it, in Å, without the hydrogens on carbon. The vacuum lies along +z.", "cell_in_the_plane": [[10.36, 0.0], [-0.07, 10.7]], "molecules": ["N 6.99 5.45 17.34; C 5.73 6.00 17.91; C 5.87 7.45 18.34; C 4.60 7.95 19.06; Si 3.52 9.07 18.05; O 2.30 9.59 19.02; C 1.28 10.45 18.51; C 0.07 10.40 19.41; O 4.36 10.42 17.53; C 4.68 11.55 18.33; C 5.95 11.35 19.13; H 7.77 5.76 17.92; H 6.98 4.44 17.44"], "atoms_of_the_face_that_they_are_bonded_to": "Al 7.58 5.65 15.40; O 3.00 8.40 16.71"}, "notes_on_the_results": {"doubts": ["The layer that we call full hides 58% of the face, not counting the face's own groups, and has an opening 5.1 Å wide. One more molecule can be added, and only our criterion on its energy stops the layer there."]}, "run_times": ["search for a layer's packing with the learned potential PET-MAD and D3(BJ), 6 runs (140 to 222 atoms): 380 to 1,401 s each on 32 vCPUs (AMD EPYC, Intel Xeon).", "r²SCAN+rVV10 relaxation, with the learned potential PET-MAD choosing the steps, 2 runs (111 atoms): 16 to 114 s each on 16 vCPUs (AMD EPYC, Intel Xeon).", "r²SCAN+rVV10 single point, with a search for lower electronic states, 4 runs (111 to 167 atoms): 47 to 123 s each on 16 vCPUs (AMD EPYC, Intel Xeon).", "anneals by molecular dynamics, and relaxations with a learned potential, and not DFT, 2 runs (139 to 167 atoms): 116 to 135 s each on one shared H100.", "r²SCAN+rVV10 start of a relaxation, with the learned potential PET-MAD choosing the steps, 10 runs (139 to 167 atoms): 52 to 240 s each on 16 vCPUs (AMD EPYC, Intel Xeon).", "r²SCAN+rVV10 relaxation of a molecule in the DFT code, with the learned potential PET-MAD choosing the steps (37 atoms): 55 s on 16 vCPUs (AMD EPYC).", "r²SCAN+rVV10 single point of a molecule in the DFT code, with a search for lower electronic states (37 atoms): 52 s on 16 vCPUs (AMD EPYC).", "r²SCAN+rVV10 relaxation of a molecule in the DFT code, with the learned potential PET-MAD choosing the steps (9 atoms): 31 s on 8 vCPUs (AMD EPYC).", "r²SCAN+rVV10 single point of a molecule in the DFT code, with a search for lower electronic states (9 atoms): 31 s on 8 vCPUs (AMD EPYC).", "rev-vdW-DF2 single point, with a search for lower electronic states, 4 runs (111 to 167 atoms): 28 to 128 s each on 16 vCPUs (AMD EPYC, Intel Xeon).", "optB88-vdW single point, with a search for lower electronic states, 4 runs (111 to 167 atoms): 30 to 58 s each on 16 vCPUs (AMD EPYC).", "HSE06-D3(BJ) single point, with a search for lower electronic states (111 atoms): 18 s on one H200.", "ωB97M-V single point, with a search for lower electronic states (111 atoms): 29 s on one H200.", "HSE06-D3(BJ) single point, with a search for lower electronic states, 3 runs (111 to 167 atoms): 182 to 356 s each on 16 vCPUs (AMD EPYC, Intel Xeon).", "ωB97M-V single point, with a search for lower electronic states, 3 runs (111 to 167 atoms): 623 to 1,639 s each on 16 vCPUs (AMD EPYC, Intel Xeon).", "rev-vdW-DF2 single point of a molecule in the DFT code, with a search for lower electronic states (37 atoms): 38 s on 16 vCPUs (AMD EPYC).", "optB88-vdW single point of a molecule in the DFT code, with a search for lower electronic states (37 atoms): 37 s on 16 vCPUs (AMD EPYC).", "HSE06-D3(BJ) single point of a molecule in the DFT code, with a search for lower electronic states (37 atoms): 11 s on one H100.", "ωB97M-V single point of a molecule in the DFT code, with a search for lower electronic states (37 atoms): 20 s on one H100.", "rev-vdW-DF2 single point of a molecule in the DFT code, with a search for lower electronic states (9 atoms): 76 s on 8 vCPUs (Intel Xeon).", "optB88-vdW single point of a molecule in the DFT code, with a search for lower electronic states (9 atoms): 76 s on 8 vCPUs (Intel Xeon).", "HSE06-D3(BJ) single point of a molecule in the DFT code, with a search for lower electronic states (9 atoms): 91 s on 8 vCPUs (Intel Xeon).", "ωB97M-V single point of a molecule in the DFT code, with a search for lower electronic states (9 atoms): 173 s on 8 vCPUs (Intel Xeon)."]}